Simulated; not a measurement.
{"property": "charge levels of a point defect", "host": "zinc-blende InP", "formula": "InP", "space_group": "F-43m", "defect": "Mg on a site of In", "symbol": "Mg_In", "method": "The defects' values and the gaps are calculated by DFT, and not measured. The main ones are the hybrid HSE06's, with r²SCAN's beside them where those were obtained. The program is the DFT code, a plane-wave PAW code, at 420 eV, with one mean-value k-point in each supercell. In every functional the cell is held at r²SCAN's lattice, and the host's sites and the distances between them are r²SCAN's. At each charge r²SCAN relaxed many starts in the small cell (sites, bonds made or broken, spins and random moves), and the best of those in the main cell. HSE06 then relaxed the best few at the charges that might be stable, with further starts where a carrier might settle on one atom. In the main cell the lowest states' energies add r²SCAN's change from that k-point to a 2×2×2 mesh. Charged cells have Kumagai and Oba's correction (Phys. Rev. B 89, 195205), by our own code, with the static permittivity. Band edges are the perfect crystal's in the same functional, a hybrid's from a coarse mesh plus r²SCAN's change to a fine one, and they aren't shifted to the measured gap. As a check of the size, r²SCAN's lowest structures were relaxed again in the large cell. There is no spin–orbit coupling, dispersion term or vibrational energy. Each run's spin is collinear and fixed. Open shells with no net spin were tried only on dangling bonds in a covalent crystal, or where some moments had turned over by themselves. Holes on separate anions were mostly tried only with parallel spins, so their net spin is undecided.", "known_error": "Against 60 measured levels of pairs, most of them in Si and none a deep one in an oxide, this method's HSE06 missed by 0.09 eV on average and by at most 0.42, so close levels or spins may be in the wrong order, and 14 of the 60 came out metastable or at or beyond a band's edge. Against 18 measured binding energies HSE06 missed by 0.21 eV on average and by at most 0.74, nearly always binding too strongly. Other functionals' values weren't checked against measurements. Levels in wide-gap oxides and nitrides are probably less sure, since they move with the share of exact exchange. The large cell moved about 95% of r²SCAN's levels and bindings by 0.09 eV or less, though it tends to move a layered host's further. Searching 61 defects again, with three times the random moves, found a lower state in HSE06 for 5 of them, by 0.2 to 0.5 eV, and at 7 of 183 stable charges.", "definitions": "Each charge has the lowest sites, shape and spin that were found for it, so a level may join states on unlike sites. Levels are thermodynamic. Stable charges, structures and unlabelled values are HSE06's. A level at or just beyond an edge is of a localised state, and may lie inside the real gap, above all where HSE06's is too narrow. Another functional's values are for the same charges, from its own valence band, and may lie outside its own gap. They're left out where no such state was obtained in it, or its lowest isn't counted. A state isn't counted if a carrier has over 30% of its weight spread on the far half of the atoms, so shallow, hydrogen-like levels are missing, and such a donor or acceptor shows as charged across the gap. Nor is one in which the host breaks down at an extreme charge, by joining its anions with more holes than the parts bring or by further atoms leaving their sites, though most that have a milder charge's shape do count, as do most pairs with v_O at +2. Such states weren't searched in full. A state's energy is its cell's less the perfect cell's, with its electrons exchanged at the valence band's top and no reservoir for its atoms. Its nearest atoms are in Å from its middle. An atom's moment is the spin in its share of the cell, which can be a neighbour's dangling bond's. A small v is a vacancy.", "notes_with_values_in_HSE06_unless_they_name_another_method": [], "band_gap_eV": {"HSE06": 1.35, "r2SCAN": 1.03}, "stable_charges_in_HSE06": [-1], "charge_transition_levels": [], "states": [{"method": "HSE06, with r²SCAN's change to the finer mesh in its energy", "charge": -1, "stable_for_fermi_levels_eV": [0.0, 1.35], "net_spin_μB": 0, "structure": "One Mg lies on a 4-fold site of In, with 4 P at 2.53 Å.", "energy_eV": {"HSE06": 3678.234}, "of_which_Kumagai_Oba_correction_eV": 0.119, "nearest_atoms": ["Mg 0.00 0.00 0.00", "P -1.46 -1.46 1.46", "P 1.46 -1.46 -1.46", "P 1.46 1.46 1.46", "P -1.46 1.46 -1.46"]}], "search": {"charges_tried": [-3, -2, -1, 0, 1], "r2SCAN_relaxations_in_the_small_cell": 207, "r2SCAN_relaxations_in_the_main_cell": 9, "HSE06_relaxations": 1}, "host_crystal": {"lattice": "relaxed in r²SCAN", "primitive_cell_Å": ["2.9536 -2.9536 0.0000", "-2.9536 0.0000 -2.9536", "2.9536 2.9536 0.0000"], "atoms_Å": ["In 0.0000 0.0000 0.0000", "P 1.4768 -1.4768 -1.4768"], "static_permittivity_in_r2SCAN_xx_yy_zz": [12.7, 12.7, 12.7], "supercells": {"small": {"atoms": 64, "nearest_image_Å": 11.8}, "main": {"atoms": 216, "nearest_image_Å": 17.7, "matrix": [[-3, -6, -3], [-3, 0, 3], [-3, 0, -3]], "k_point": [0.23, -0.23, -0.25]}, "large": {"atoms": 512, "nearest_image_Å": 23.6}}}, "run_times": ["search of many r²SCAN relaxations, four at a time, in the small cell, 5 runs (64 atoms): 243 to 2,867 s each on 16 vCPUs (AMD EPYC).", "r²SCAN relaxation, in the main cell, 10 runs: 4 to 8 s each on one H100.", "HSE06 band edges, in the primitive cell (2 atoms): 10 s on 32 vCPUs (AMD EPYC).", "r²SCAN band edges, in the primitive cell, 2 runs (2 atoms): 5 to 24 s each on 32 vCPUs (AMD EPYC).", "HSE06 relaxation, in the main cell, 2 runs: 12 to 15 s each on one H100.", "r²SCAN single point, in the main cell on 2×2×2 k-points, 3 runs: 9 s each on one H100.", "r²SCAN single point, in the main cell: 5 s on one H100.", "r²SCAN relaxation, in the large cell, 2 runs: 12 to 17 s each on one H100."]}